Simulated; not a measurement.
{"formula": "Na4GeO4", "space_group": "P-1", "property": "point defect", "of": {"defect": "F on O's site", "site": ["O", "2i", 0.2042, 0.9741, 0.6239]}, "method": {"name": "HSE06 supercell at one k-point, with the atoms held where r²SCAN left them after a search in PBEsol, and corrected for its size", "program": "VASP 6.6.1, with our DFT code for the band gap and the permittivities, and pydefect 0.10.1 for the correction", "known_error": "Twenty donors' levels were 0.13 eV from measured ones on average, but the eight deeper than 0.1 eV were 0.3 off and the worst 1.2."}, "notes": ["The remaining notes are on the crystal's structure and ground state.", "The gap in r²SCAN is typically 20 to 30% too narrow, by our tests."], "caution": "Some of these results are doubtful; see the notes after them.", "values": {"host_band_gap_eV": 4.66, "stable_charges": null, "transition_levels": [{"charges": "+1/-1", "above_valence_band_eV": null, "below_conduction_band_eV": null}]}, "structure": {"cell": {"a": 5.664, "b": 5.673, "c": 8.563, "alpha": 81.3, "beta": 71.41, "gamma": 68.08}, "sites": [["Na", "2i", 0.0197, 0.2661, 0.4353], ["Na", "2i", 0.1065, 0.7288, 0.1792], ["Na", "2i", 0.2593, 0.2432, 0.013], ["Na", "2i", 0.4483, 0.2399, 0.6038], ["Ge", "2i", 0.343, 0.721, 0.755], ["O", "2i", 0.1401, 0.5305, 0.8047], ["O", "2i", 0.2042, 0.9741, 0.6239], ["O", "2i", 0.3373, 0.4702, 0.3613], ["O", "2i", 0.3518, 0.846, 0.9273]], "relaxed_in": "r²SCAN", "starting_structure": "a calculated one from the Materials Project"}, "ground_state": {"method": "r²SCAN", "program": "our DFT code", "energy_above_hull_meV_per_atom": 0, "magnetic_order": "none"}, "notes_on_the_results": {"notes": ["Charges from +1 to −1 were calculated, in a supercell of 72 atoms whose images lie 10.6 Å apart. There, at one mean-value k-point, away from Γ, VASP relaxed eleven defect structures with PBEsol, and then, with r²SCAN, the best at each charge that the defect held. A relaxation stops, often at its first step in the second functional, once it is predicted to gain under 4 meV more in the first or 8 meV in the second, and that gain is counted. One that runs out of steps may have up to 50 meV left. The size correction (after Kumagai and Oba) uses a static permittivity of 5.8 to 7.2 by axis. Of three sites it is on the one that is lowest at a charge of +1, by 0.03 and 0.04 eV in PBEsol. Its other charges were started only there, and on another site its levels may differ. Of the four sites that O has, only three were calculated.", "VASP then ran HSE06 on three of the defect's structures and on the perfect cell, with the atoms held. Those are the states that were stable in r²SCAN or might become so, and the hybrid hasn't tested any other charge. The valence-band top is the perfect cell's highest level, moved by r²SCAN's step from its k-point to the true top, and the gap of 4.7 eV is HSE06's by our DFT code.", "As the Fermi level rises through the gap, the defect's charge seems to go from +1 to −1. (+1/−1) isn't settled: at a charge of 0, the study in r²SCAN, with self-interaction taken out, traps its electron, and the hybrid binds it less than that study does, and by under 0.6 eV if at all, on a structure from that study. Whatever that state's energy, the charges +1 and −1 cross 3.76 eV above the valence-band top and 0.90 eV below the conduction-band bottom, so the donor level is at least that deep. The charge of −1 may not be stable at all, since the state at a charge of 0 may lie lower.", "Counting from the valence-band top, the study from r²SCAN's energies, in the same gap, has (+1/0) at 2.99 eV; (0/−1) unsettled at 4.27 eV. That study's energy at a charge of 0 isn't plain r²SCAN's, whose self-interaction tends to spread a carrier. The trapped electron's energy is taken from its orbital, as calculated in the same structure without that carrier. Not all of that study's levels are settled.", "At a charge of +1, it has 1 Ge at 1.96 Å and 5 Na at 2.44 to 2.48 Å, where O had 1 Ge at 1.78 Å and 5 Na at 2.33 to 2.37 Å. At a charge of −1, it has 5 Na at 2.11 to 2.45 Å, where O had 1 Ge at 1.78 Å and 5 Na at 2.33 to 2.37 Å (of which 3 Na are now 3.12 to 4.79 Å away and 1 Ge is now 3.38 Å away), and lies 2.7 Å off the site.", "With self-interaction taken out, the study in r²SCAN traps an electron 1.67 eV from the conduction-band bottom, at a charge of 0. Methods can differ by half an eV or more on such a carrier, even on one structure.", "At a charge of +1 at least one starting structure didn't settle, or rearranged the whole cell, and is left out.", "These further numbers aren't settled. A state at a charge of 0 isn't counted, since a carrier is bound less than in r²SCAN with its self-interaction taken out. If it is counted, then by HSE06's own states, at +1, 0 and −1, the metastable (+1/0) lies 0.51 eV below the conduction-band bottom.", "At a charge of −1 it has moved so far that it is really an interstitial beside a vacancy. Only the nearest neighbours are listed, so longer bonds may be left out.", "HSE06 often makes so wide a gap too narrow, by a few tenths of an eV or, in the widest, by over 2 eV, so levels may lie further from one edge or both than is given, and one just inside the true gap may be missed."]}, "run_times": {"this_property": ["Our DFT code, r²SCAN single point (18 atoms, 48 k-points): 15 s on 4 vCPUs (AMD EPYC).", "Our DFT code, HSE06 single point with band energies (18 atoms, 24 k-points, bands at 2 k-points): 78 s on 16 vCPUs (AMD EPYC).", "Our DFT code, r²SCAN single point with band energies (18 atoms, 75 k-points, bands at 4 k-points): 7 s on 16 vCPUs (AMD EPYC).", "Our DFT code, r²SCAN DFPT Γ-point phonons, permittivity and Born charges with their ground state (18 atoms, 48 k-points, further k-points of its own for the field's response): 52 s on 16 vCPUs (AMD EPYC).", "pydefect, finite-size charge corrections, 16 runs: 2 to 3 s each on 4 vCPUs, summing to 40 s.", "Its runs, timed or not, include those on the perfect crystal, and the semilocal search for the defect's structures."]}}